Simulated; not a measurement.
{"formula": "C16H10Br12", "space_group": "P-1", "property": "band gap under pressure", "method": {"name": "r²SCAN+rVV10, from cells of slightly less and more volume with the shape and atoms relaxed, at 0 K", "program": "dft", "known_error": "In our tests of r²SCAN on nine mostly stiff crystals without moments, the gap's dE/d ln V was on average 1.0 eV from the measured one and its dE/dP 7 meV per GPa, though a soft crystal's error per GPa can be many times that."}, "notes": ["Its molecules, chains or layers are only weakly bound to one another, so the modulus, and any slope per GPa, is rough.", "The remaining notes are on the crystal's structure and ground state.", "In a crystal of molecules, the gap in r²SCAN+rVV10 was typically 35 to 45% narrower than by G₀W₀ in our tests."], "caution": "Some of these results are doubtful; see the notes after them.", "values": {"gap_slope_with_pressure_meV_per_GPa": -58.0, "gap_slope_with_log_volume_eV": 0.67, "least_direct_gap_slope_with_log_volume_eV": 0.67, "hydrostatic_bulk_modulus_GPa": 11.5}, "structure": {"cell": {"a": 8.197, "b": 8.328, "c": 10.736, "alpha": 71.97, "beta": 70.88, "gamma": 69.23}, "sites": [["C", "2i", 0.0068, 0.4402, 0.0639], ["C", "2i", 0.0203, 0.4712, 0.8421], ["C", "2i", 0.0456, 0.28, 0.9026], ["C", "2i", 0.0612, 0.2572, 0.0468], ["C", "2i", 0.2925, 0, 0.4697], ["C", "2i", 0.3697, 0.7993, 0.5064], ["C", "2i", 0.4367, 0.0646, 0.4722], ["C", "2i", 0.4754, 0.2364, 0.4294], ["H", "2i", 0.0074, 0.8333, 0.8759], ["H", "2i", 0.1527, 0.1901, 0.8446], ["H", "2i", 0.2416, 0.0493, 0.3793], ["H", "2i", 0.2715, 0.7279, 0.5652], ["H", "2i", 0.3635, 0.3506, 0.4515], ["Br", "2i", 0.0042, 0.5704, 0.6638], ["Br", "2i", 0.0752, 0.083, 0.6148], ["Br", "2i", 0.1749, 0.7804, 0.0877], ["Br", "2i", 0.3174, 0.1554, 0.0524], ["Br", "2i", 0.4384, 0.7075, 0.7714], ["Br", "2i", 0.4728, 0.7148, 0.3361]], "relaxed_in": "r²SCAN+rVV10", "starting_structure": "a measured one from the Crystallography Open Database"}, "ground_state": {"method": "r²SCAN+rVV10", "program": "dft", "energy_above_hull_meV_per_atom": 183, "band_gap_eV": 2.63, "magnetic_order": "none"}, "notes_on_the_results": {"notes": ["With 2% less and more volume (steps of 0.02 in ln V), and the shape and atoms relaxed, the pressure changes by +0.25 and −0.21 GPa, which is a bulk modulus of 11.5 GPa. Each 1% of volume changes a by 0.34%, b by 0.23% and c by 0.37%, and the angles too.", "The r²SCAN+rVV10 gap changes by −14 meV when squeezed and by +13 meV when stretched, so dE/d ln V is 0.67 eV and dE/dP is −58.0 meV per GPa.", "The gap stays direct, so the least direct gap has nearly the same slope.", "A slope of under 1 eV in the volume is within the method's error, so even its sign is unsure."]}, "run_times": {"this_property": ["r²SCAN+rVV10 relaxation in a fixed cell, 11 runs (38 atoms, 60 k-points): from 16 s (3 steps) to 81 s (6 steps) on 16 vCPUs, summing to 9.6 min.", "r²SCAN+rVV10 single point with band energies, 3 runs (38 atoms, 18 k-points): from 21 s to 23 s (both of those: bands at 64 k-points) on 16 vCPUs (Intel Xeon), summing to 66 s.", "Together these used 2.9 vCPU-hours."]}}